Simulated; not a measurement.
{"formula": "HfVNi2Cu2Al2", "space_group": "P-4m2", "property": "orbital make-up of the electronic states", "method": {"name": "r²SCAN, with Löwdin's projections of the states", "program": "our DFT code", "known_error": "In our tests on 61 crystals, our DFT code and VASP agreed within 0.05 eV on a centre and 1 point on a share nine times in ten, but another choice of orbitals often changes a share by 10 to 60% of itself, and typically moves a centre by 0.1 eV, or by 0.3 for an early metal's d and 0.7 for a metal's p."}, "notes": ["Our DFT code projects the states on free atoms' orbitals, made orthogonal by Löwdin's method, and our own script averages over energy, so counts and shares are approximate.", "A shell's centre is the mean energy of the middle 80% of its filled states, over all its element's atoms, and its marks are the means around their 10% and 90% points. Its count includes its share of the bonds, so a formally empty shell has one too.", "Energies are from the Fermi level, and states are counted down to −12 eV, or −17 for Hf 5d, V 3d and Al 3p. A shell may have gaps between its marks, so its centre is a mean and needn't be a level. Weight in a distant band can pull a mark far out, and the centre too.", "Densities of states are of both spins, and are converged to about 5%, except beside narrow peaks and in dips. Those at the Fermi level are averaged over about 0.1 eV, so beside a steep edge they take in its tail.", "The rest of the states lies in shells that aren't named, such as most elements' outer s, or in no orbital, as between the atoms. Most metals' empty p shells aren't projected on, so their neighbours' counts and shares take in part of that weight.", "These states are calculated without spin–orbit coupling, which would split Hf 5d."], "caution": "The crystal's structure or ground state is in some doubt; see the notes after the results.", "values": {"filled_shells": {"Hf 5d": {"electrons_per_atom": 3.4, "centre_eV": -3.13, "lower_mark_eV": -6.2, "upper_mark_eV": -0.6}, "V 3d": {"electrons_per_atom": 4.0, "centre_eV": -2.25, "lower_mark_eV": -4.9, "upper_mark_eV": -0.5}, "Ni 3d": {"electrons_per_atom": 8.8, "centre_eV": -2.43, "lower_mark_eV": -3.8, "upper_mark_eV": -1.2}, "Cu 3d": {"electrons_per_atom": 9.7, "centre_eV": -3.96, "lower_mark_eV": -4.8, "upper_mark_eV": -2.5}, "Al 3p": {"electrons_per_atom": 2.7, "centre_eV": -3.7, "lower_mark_eV": -6.6, "upper_mark_eV": -1.0}}, "states_at_the_fermi_level_per_eV_per_atom": 0.29, "mean_states_per_eV_per_atom_in_ranges_from_the_fermi_level": {"−1.5 to 0 eV": 0.61, "−0.3 to 0 eV": 0.31, "0 to 0.3 eV": 0.44, "0 to 1.5 eV": 0.74}, "shares_at_the_fermi_level_percent": {"V 3d": 31, "Ni 3d": 29, "Hf 5d": 15, "Al 3p": 12, "Cu 3d": 3, "the rest": 9}, "states_at_the_fermi_level_per_eV_per_atom_of_its_element": {"Hf 5d": 0.36, "V 3d": 0.73, "Ni 3d": 0.35, "Cu 3d": 0.038, "Al 3p": 0.14}}, "structure": {"cell": {"a": 4.195, "c": 6.009}, "sites": [["Hf", "1a", 0, 0, 0], ["V", "1c", 0.5, 0.5, 0.5], ["Ni", "2g", 0, 0.5, 0.2705], ["Cu", "2g", 0, 0.5, 0.7301], ["Al", "1b", 0.5, 0.5, 0], ["Al", "1d", 0, 0, 0.5]], "relaxed_in": "r²SCAN", "starting_structure": "a calculated one from the Open Quantum Materials Database"}, "ground_state": {"method": "r²SCAN", "program": "our DFT code", "energy_above_hull_meV_per_atom": 67, "magnetic_order": "antiferromagnetic", "kind_of_order_is_decided_in_this_method": false}, "notes_on_the_results": {"notes": ["Within 1.5 eV of the Fermi level the density of states, per eV and atom and averaged over about 0.1 eV, is highest (1.02) at +0.80 eV. Within 1.5 eV of the Fermi level it is lowest (0.29) at −0.10 eV.", "The remaining notes are on the crystal's structure and ground state.", "The magnetic order is undecided, since the lowest states are too close to rank with confidence. Only some starts reach its moments, and DFT often gives such a metal moments that the real one lacks, so this one's may not be real."]}, "run_times": {"this_property": ["Our DFT code, r²SCAN single point with density of states (16 atoms, 225 k-points, 1,600-point k-mesh for the density of states, spin-polarised): 2.4 min on 16 vCPUs (AMD EPYC)."]}}